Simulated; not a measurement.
{"material": "amorphous SiO₂/largely crystalline HfO₂ with an oxide layer of 50% Pb and 50% Ti", "family": "dipole layers between amorphous silica and largely crystalline hafnia", "design": {"dopant": "Ti", "codopant": "Pb", "share": 50}, "added_cations_1e14_per_cm2": {"Pb": 3.63, "Ti": 3.63}, "method": "Learned potentials made this structure. NEP89 quenched the two films, and PET-MAD relaxed them, and then, with every mass set to 25 u, melted the middle of the stack at 5000 K, held it at 3200 K for 4.5 ps, cooled it to 1400 K in 9 ps and then to 100 K, and relaxed it. r²SCAN at 500 eV (PAW, Γ point, dipole correction) then relaxed it for up to 12 steps, towards 0.12 eV/Å. Atoms tagged 0 stayed where the potentials put them, and those tagged 2 moved as one body. The undoped stacks' and crystalline oxides' values were calculated beforehand in the DFT code, with the same PAW files. A threshold shift is the vacuum step of a blank, which is the same stack with a layer of HfO₂, less this stack's.", "check_against_measurements": "This method missed its check: for six elements, differences between mean shifts were 0.32 V off, where 0.25 was allowed and predicting no change gives 0.44. That supports a large change's direction, and not its size. The other quantities are unchecked. No measured shift was compared for Pb. Measured with Ti alone, in other stacks: about +0.25 V for 1 nm of its oxide (Maeng et al., Applied Physics Letters 96, 082905, 2010).", "limits": "There is no silicon channel, gate metal or fixed charge, and the layer was put at the interface by hand. The potentials have no explicit long-range electrostatics. PET-MAD's energies favour large dipoles more than r²SCAN's do, so it probably exaggerates differences between layers. The slab's free faces can set its gap. The melt's height is fixed by an assumed volume for each oxide, which the added thickness mostly repeats.", "note": "This is one small glass. Its step scatters from glass to glass by 0.6 to 1.2 V, depending on the layer, so only the mean of many is a prediction. A state's shares are as the DFT code divides it among the atoms, and another division would give other shares.", "zero_of_the_shifts": "The blank only adds HfO₂ to HfO₂, which should shift nothing, yet its vacuum step lies 0.26 ± 0.05 V from that of the stack with no layer, for an unknown cause. So the zero of these shifts is unsure by about that much, and those from the blank were mostly more negative than the measured ones.", "threshold_shift_of_all_cells_V": {"mean": -0.456, "standard_error": 0.061, "cells": 127, "mean_from_the_stack_with_no_layer": -0.196}, "r2SCAN": {"vacuum_step_hafnia_less_silica_eV": -1.766, "slab_gap_eV": 3.226, "highest_filled_state_shares": {"O": 0.95, "Si": 0.03, "Hf": 0.0, "Pb": 0.02, "Ti": 0.0}, "lowest_empty_state_shares": {"O": 0.21, "Si": 0.0, "Hf": 0.07, "Pb": 0.0, "Ti": 0.72}, "threshold_shift_V": 0.37, "largest_force_left_eV_per_angstrom": 0.065, "dopants": {"Pb": {"effective_coordination_number": 2.55, "oxygen_bond_angstrom": 2.273, "share_of_its_oxygens_on_Si": 0.78, "share_of_its_oxygens_on_Hf": 0.11}, "Ti": {"effective_coordination_number": 4.44, "oxygen_bond_angstrom": 1.872, "share_of_its_oxygens_on_Si": 0.44, "share_of_its_oxygens_on_Hf": 0.5}}, "Si_O_Si_bridges": 38, "oxygens_on_one_Si": 20, "O_O_bonds": 0}, "structure_from_the_learned_potentials": {"cell_angstrom": [10.5, 10.5, 29.0], "elements": "O O Si O Si O O O O O Si Si O O O O O O O Si O O Si O O O O O Si O O O O Si O Si O Si O O Si O O O Si O O O Si O Si Si Si Si Si O O O O O O O O O Si Si Si Si O Si O Si O O O Hf O O O O O O O Hf Hf O O O O O Hf Hf O O O O O O Hf Hf O O Hf O Hf O O Hf Hf O Hf Hf O O Hf O Hf O O Hf O O O O O O Hf O Hf O O Hf O O O Hf O Hf Hf O O Hf Hf O O O O O Pb O O Ti Pb O O Ti O Pb O Pb O Ti O Ti", "tags": "11101100100001111100010011001010101110101001101101000000001100000111111121221212111222211121221111211111122112211222122221212222112211121122211211111111111111111111", "positions_angstrom": [[3.671, 6.408, 16.392], [10.235, 4.62, 9.415], [1.267, 0.73, 9.148], [2.556, 7.418, 8.565], [2.248, 2.353, 15.414], [1.822, 1.55, 10.426], [2.048, 0.667, 7.738], [3.734, 3.728, 5.804], [1.296, 9.656, 9.667], [0.396, 8.59, 7.52], [4.088, 7.032, 8.215], [5.14, 9.681, 6.686], [4.251, 5.845, 7.127], [9.993, 9.997, 15.649], [7.54, 9.85, 14.691], [8.104, 4.196, 12.187], [0.318, 7.289, 9.813], [0.52, 5.581, 11.861], [7.866, 5.01, 7.415], [4.957, 4.532, 6.489], [5.914, 10.472, 7.887], [8.134, 10.5, 9.291], [1.022, 4.642, 8.378], [4.654, 8.32, 7.425], [8.08, 1.772, 13.256], [6.444, 8.717, 10.031], [7.579, 8.41, 7.716], [7.849, 2.363, 8.155], [8.837, 2.712, 12.187], [9.134, 9.117, 5.644], [10.441, 2.685, 12.44], [1.551, 3.405, 7.466], [7.056, 4.324, 9.777], [1.189, 8.236, 8.868], [3.233, 9.148, 13.564], [10.283, 5.922, 10.47], [4.649, 8.089, 11.786], [7.139, 3.821, 8.235], [2.594, 1.172, 14.199], [9.204, 5.132, 5.272], [6.167, 4.149, 16.807], [6.347, 9.361, 5.61], [3.873, 10.435, 6.012], [2.22, 4.907, 9.424], [4.201, 7.84, 13.327], [7.524, 7.031, 5.529], [6.406, 6.249, 11.52], [10.274, 1.296, 8.786], [2.306, 0.413, 6.154], [0.556, 7.274, 16.032], [7.704, 5.474, 5.867], [7.001, 9.549, 8.71], [0.225, 5.644, 5.66], [2.143, 3.384, 5.924], [7.676, 8.526, 6.091], [5.615, 3.677, 7.706], [6.231, 4.824, 5.46], [2.024, 1.841, 5.421], [4.895, 6.666, 9.535], [8.57, 2.081, 10.698], [0.423, 7.21, 5.204], [0.58, 5.734, 7.254], [1.295, 9.807, 5.489], [1.266, 4.502, 5.095], [0.193, 8.676, 5.929], [5.66, 7.451, 10.711], [7.556, 5.202, 11.031], [8.738, 1.495, 9.216], [8.72, 6.257, 10.701], [3.297, 10.239, 14.802], [8.311, 1.613, 16.179], [8.492, 0.01, 15.867], [9.177, 6.907, 22.07], [5.705, 2.874, 17.773], [7.427, 9.66, 23.843], [5.68, 8.371, 23.464], [3.876, 0.261, 20.221], [2.182, 4.387, 21.88], [5.787, 5.354, 18.007], [3.931, 1.977, 23.902], [9.197, 5.902, 18.396], [4.031, 3.002, 19.84], [2.096, 5.616, 18.392], [9.184, 3.128, 23.468], [0.429, 0.543, 22.369], [5.685, 4.379, 21.883], [0.433, 1.977, 23.897], [7.488, 7.293, 16.365], [0.457, 0.281, 20.295], [7.36, 5.481, 20.173], [9.178, 8.372, 23.462], [9.251, 9.571, 19.709], [3.925, 9.661, 23.838], [7.429, 7.22, 23.89], [7.499, 2.968, 19.627], [9.871, 3.26, 18.034], [4.042, 5.536, 20.093], [2.3, 9.672, 15.911], [7.429, 5.788, 22.364], [7.329, 1.373, 18.271], [7.368, 0.25, 20.119], [2.0, 2.823, 18.389], [5.632, 9.432, 19.702], [0.368, 2.942, 20.262], [2.169, 9.444, 19.815], [3.926, 7.222, 23.89], [3.929, 4.417, 23.836], [2.188, 4.188, 19.804], [7.388, 6.784, 18.244], [0.425, 9.662, 23.834], [3.928, 5.79, 22.364], [6.165, 8.756, 15.968], [7.516, 8.289, 19.569], [7.433, 1.975, 23.905], [3.93, 0.543, 22.376], [0.431, 4.418, 23.831], [3.768, 6.85, 18.392], [5.683, 9.63, 21.885], [2.18, 6.91, 22.066], [5.684, 3.125, 23.47], [2.182, 1.657, 22.082], [2.565, 3.869, 14.881], [5.679, 6.904, 22.073], [3.397, 1.904, 16.449], [2.177, 9.633, 21.88], [9.182, 4.382, 21.88], [2.182, 3.129, 23.466], [5.682, 1.654, 22.088], [3.713, 1.568, 18.377], [7.737, 4.111, 16.667], [9.18, 1.658, 22.084], [7.431, 0.54, 22.377], [0.414, 5.477, 20.245], [0.69, 2.229, 15.866], [2.111, 8.146, 18.144], [2.178, 8.374, 23.459], [3.929, 8.255, 19.915], [5.736, 4.116, 19.78], [0.428, 5.792, 22.358], [7.434, 4.416, 23.838], [9.173, 9.633, 21.883], [9.184, 4.254, 19.73], [0.47, 6.885, 18.671], [0.43, 7.222, 23.886], [1.979, 0.388, 18.391], [7.561, 9.98, 17.127], [5.309, 4.415, 15.481], [3.519, 6.367, 13.534], [6.447, 0.398, 13.087], [9.328, 0.799, 18.549], [4.852, 10.325, 15.253], [9.544, 3.188, 16.192], [2.157, 4.084, 11.464], [9.925, 4.524, 15.161], [5.492, 0.406, 18.307], [3.733, 5.296, 15.047], [9.975, 8.655, 18.007], [9.8, 6.432, 14.238], [5.478, 8.108, 17.902], [0.903, 0.676, 12.333], [5.461, 7.859, 14.337], [0.745, 8.936, 16.546], [0.451, 8.204, 20.204], [0.501, 1.731, 18.886]]}, "structure_after_r2SCAN": {"cell_angstrom": [10.5, 10.5, 29.0], "elements": "O O Si O Si O O O O O Si Si O O O O O O O Si O O Si O O O O O Si O O O O Si O Si O Si O O Si O O O Si O O O Si O Si Si Si Si Si O O O O O O O O O Si Si Si Si O Si O Si O O O Hf O O O O O O O Hf Hf O O O O O Hf Hf O O O O O O Hf Hf O O Hf O Hf O O Hf Hf O Hf Hf O O Hf O Hf O O Hf O O O O O O Hf O Hf O O Hf O O O Hf O Hf Hf O O Hf Hf O O O O O Pb O O Ti Pb O O Ti O Pb O Pb O Ti O Ti", "tags": "11101100100001111100010011001010101110101001101101000000001100000111111121221212111222211121221111211111122112211222122221212222112211121122211211111111111111111111", "positions_angstrom": [[3.515, 6.421, 16.157], [10.214, 4.608, 9.393], [1.258, 0.721, 9.137], [2.556, 7.418, 8.565], [2.094, 2.388, 15.191], [1.78, 1.552, 10.418], [2.048, 0.667, 7.738], [3.734, 3.728, 5.804], [1.297, 9.654, 9.666], [0.396, 8.59, 7.52], [4.088, 7.032, 8.215], [5.14, 9.681, 6.686], [4.251, 5.845, 7.127], [9.828, 10.03, 15.362], [7.36, 9.921, 14.447], [8.116, 4.264, 12.149], [0.319, 7.288, 9.808], [0.396, 5.588, 11.848], [7.866, 5.01, 7.415], [4.957, 4.532, 6.489], [5.914, 10.472, 7.887], [8.118, 10.51, 9.314], [1.022, 4.642, 8.378], [4.654, 8.32, 7.425], [8.078, 1.845, 13.21], [6.455, 8.728, 10.031], [7.579, 8.41, 7.716], [7.849, 2.363, 8.155], [8.848, 2.781, 12.143], [9.134, 9.117, 5.644], [10.445, 2.741, 12.395], [1.551, 3.405, 7.466], [7.016, 4.319, 9.778], [1.189, 8.236, 8.868], [3.057, 9.176, 13.361], [10.232, 5.928, 10.418], [4.564, 8.128, 11.649], [7.139, 3.821, 8.235], [2.443, 1.207, 13.975], [9.204, 5.132, 5.272], [6.032, 4.195, 16.541], [6.347, 9.361, 5.61], [3.873, 10.435, 6.012], [2.188, 4.923, 9.445], [4.024, 7.864, 13.15], [7.524, 7.031, 5.529], [6.395, 6.291, 11.529], [10.263, 1.271, 8.758], [2.306, 0.413, 6.154], [0.404, 7.314, 15.758], [7.704, 5.474, 5.867], [7.001, 9.549, 8.71], [0.225, 5.644, 5.66], [2.143, 3.384, 5.924], [7.676, 8.526, 6.091], [5.615, 3.677, 7.706], [6.231, 4.824, 5.46], [2.024, 1.841, 5.421], [4.944, 6.646, 9.495], [8.584, 2.116, 10.673], [0.423, 7.21, 5.204], [0.58, 5.734, 7.254], [1.295, 9.807, 5.489], [1.266, 4.502, 5.095], [0.193, 8.676, 5.929], [5.651, 7.467, 10.675], [7.522, 5.244, 10.991], [8.739, 1.494, 9.205], [8.667, 6.292, 10.585], [3.143, 10.279, 14.587], [8.158, 1.65, 15.975], [8.34, 0.057, 15.616], [9.034, 6.936, 21.805], [5.575, 2.922, 17.51], [7.285, 9.688, 23.578], [5.537, 8.399, 23.198], [3.733, 0.303, 19.956], [2.039, 4.416, 21.615], [5.652, 5.394, 17.732], [3.789, 2.006, 23.637], [9.055, 5.951, 18.139], [3.896, 3.05, 19.583], [1.949, 5.659, 18.145], [9.041, 3.157, 23.203], [0.286, 0.572, 22.104], [5.543, 4.407, 21.618], [0.29, 2.006, 23.632], [7.352, 7.353, 16.106], [0.32, 0.317, 20.033], [7.212, 5.526, 19.91], [9.035, 8.4, 23.197], [9.099, 9.611, 19.444], [3.782, 9.69, 23.573], [7.286, 7.248, 23.625], [7.36, 3.016, 19.373], [9.735, 3.319, 17.789], [3.905, 5.579, 19.832], [2.137, 9.728, 15.691], [7.286, 5.817, 22.098], [7.189, 1.424, 18.008], [7.226, 0.292, 19.86], [1.864, 2.87, 18.142], [5.494, 9.471, 19.441], [0.228, 2.981, 20.014], [2.023, 9.48, 19.55], [3.784, 7.25, 23.624], [3.786, 4.445, 23.57], [2.049, 4.228, 19.545], [7.249, 6.827, 17.972], [0.282, 9.691, 23.569], [3.785, 5.819, 22.098], [6.018, 8.811, 15.74], [7.378, 8.332, 19.303], [7.291, 2.004, 23.639], [3.787, 0.572, 22.11], [0.288, 4.446, 23.566], [3.618, 6.891, 18.146], [5.54, 9.658, 21.62], [2.037, 6.938, 21.8], [5.541, 3.154, 23.205], [2.039, 1.686, 21.816], [2.417, 3.899, 14.65], [5.536, 6.932, 21.808], [3.256, 1.946, 16.209], [2.034, 9.662, 21.615], [9.039, 4.411, 21.615], [2.039, 3.158, 23.201], [5.54, 1.683, 21.823], [3.579, 1.61, 18.138], [7.605, 4.161, 16.407], [9.037, 1.686, 21.819], [7.288, 0.569, 22.112], [0.269, 5.515, 19.98], [0.546, 2.25, 15.659], [1.964, 8.184, 17.888], [2.035, 8.402, 23.194], [3.787, 8.298, 19.662], [5.6, 4.16, 19.515], [0.286, 5.821, 22.093], [7.291, 4.444, 23.573], [9.031, 9.661, 21.618], [9.039, 4.3, 19.466], [0.325, 6.922, 18.415], [0.287, 7.25, 23.62], [1.842, 0.437, 18.143], [7.443, 10.016, 16.899], [5.174, 4.437, 15.208], [3.318, 6.397, 13.299], [6.316, 0.645, 12.926], [9.191, 0.852, 18.316], [4.691, 10.364, 15.042], [9.396, 3.242, 15.947], [2.059, 4.058, 11.48], [9.826, 4.563, 14.93], [5.358, 0.448, 18.05], [3.589, 5.326, 14.808], [9.824, 8.701, 17.746], [9.632, 6.445, 13.952], [5.333, 8.151, 17.655], [0.758, 0.648, 12.239], [5.246, 7.841, 14.201], [0.57, 8.965, 16.279], [0.3, 8.244, 19.94], [0.362, 1.771, 18.638]]}, "run_times": ["melt and quench of 2 cells with the learned potential PET-MAD, 64 runs (164 atoms): 3,334 to 6,077 s each on 4 vCPUs (AMD EPYC).", "r²SCAN relaxation, 127 runs (164 atoms): 115 to 1,108 s each on 16 vCPUs (AMD EPYC, Intel Xeon).", "HSE06 single point, 4 runs (164 atoms): 477 to 693 s each on 16 vCPUs (AMD EPYC)."]}